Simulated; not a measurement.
{"fragment": "H", "formula": "H", "face": "Ir(111)", "about": "Part of a network of reactions for the thermal atomic layer deposition of Ir on itself. The slab was cut from the crystal at rev-vdW-DF2's lattice (a = 3.859 Å), and is 11.1 Å thick, with its lowest 67% of atoms held. In rev-vdW-DF2's tests of this slab with Cl, CO and an adatom, a finer k-mesh than the energies' moved an energy of adsorption by up to 0.02 eV (1.0%), a wider cell (where the site was the same) by 0.05 eV (2.3%), and more held layers by 0.06 eV (2.9%), where the percentages are of those energies' mean size.", "method": "Plane-wave PAW DFT. rev-vdW-DF2 made the structures and vibrations, from starts that learned potentials proposed, and r²SCAN+rVV10, optB88-vdW and RPBE are single points on those structures. optB88-vdW is close kin to rev-vdW-DF2, so their agreement shows little, and RPBE has no dispersion, so it binds large fragments too weakly. A star marks what is adsorbed. Each fragment is alone in its cell on a clean face, where a film that grows is crowded and rough. Energies are electronic, with no zero-point energy unless they say so. The slab is Ir96, with its lowest 64 atoms held, in a cell of 1.03 nm² by 25 Å, with a dipole correction. Its k-mesh is 2×2 shifted for structures and 3×3 shifted for energies, which are extrapolated from a Gaussian smearing of 0.2 eV. Each energy had a search for lower electronic states. rev-vdW-DF2's also tested for a magnet, and the other methods have spin only where it found one. Free molecules and solids were relaxed in rev-vdW-DF2 too, in cells and meshes of their own, and each method has one cutoff for them and the slab. Atoms count as bonded within 1.22 times the sum of their covalent radii plus 0.1 Å, and hollows of different stacking aren't told apart. Wavenumbers are with the slab held still, so by the reduced mass the stretch of a bond to one of its atoms is too low, by up to about half where that atom is much the lighter.", "search": "The learned potential PET-MAD relaxed 32 starts, which were made by docking it at random sites. Another learned potential relaxed 48 more starts. DFT relaxed 3 of the proposed structures.", "known_errors": ["Against 9 binding energies of H, O and small molecules on Ru, Rh and Ir, derived from measurements, the mean absolute error was 0.33 eV (29% of the mean size) in rev-vdW-DF2, 0.49 (43%) in r²SCAN+rVV10, 0.33 (29%) in optB88-vdW and 0.29 (25%) in RPBE. In rev-vdW-DF2, all of them were too strong. RPBE's error is mostly that of NH₃ and two alkanes, which it binds too weakly or not at all. In rev-vdW-DF2, 7 differences between them of over 0.2 eV (0.61 on average) were 25% off, and 100% had the right sign. So rev-vdW-DF2 missed our pass mark (0.2 eV and 25%, with differences under 50% off and 85% right in sign). Trends between faces are barely tested. No measured case had a halogen, a precursor or a large ligand, or was on Mo or a compound.", "A random 75 early fragments were searched again, about three times as hard and from another seed. In rev-vdW-DF2 that found a state over 0.1 eV lower (3% of a mean formation energy) in 6 of them, by at most 0.8 eV. The larger ones among them had had about 50 to 65 starts on PET-MAD, where later ones have 112."], "formation_energy_eV": {"reaction": "0.5 H2(g) → H*", "rev-vdW-DF2": -0.5, "r²SCAN+rVV10": -0.62, "optB88-vdW": -0.47, "RPBE": -0.37, "range": "0.25 eV, 51% of their mean size (0.15 eV without RPBE)", "signs": "agree"}, "in_rev-vdW-DF2": {"bonded": "H to 1 Ir", "bonds_to_the_slab_Å": {"H1–Ir(s)": [1.6]}, "bader_charge_e": -0.06, "work_function_eV": {"clean": 5.75, "with_it": 5.73}, "d_band_centre_of_the_bonded_atoms_when_clean_eV": -2.13, "largest_move_of_a_slab_atom_Å": 0.09, "wavenumbers_cm-1": "384 396 2122", "poses_and_their_eV_above_it_on_the_structures_mesh": [["H to 1 Ir", 0.0], ["H to 3 Ir", 0.07], ["H to 3 Ir", 0.09]], "structure_Å": "H1 0.00 0.00 1.69; Ir(s) -0.02 0.01 0.09"}, "run_times": ["a search for a fragment's poses with the learned potential PET-MAD (97 atoms): 74 s on 16 vCPUs (Intel Xeon).", "relaxations with a learned potential, and not DFT (97 atoms): 5 s on one shared H100.", "rev-vdW-DF2 relaxation of a slab, 4 runs (96 to 97 atoms): 55 to 83 s each on 16 vCPUs (AMD EPYC).", "rev-vdW-DF2 single point on a slab, with a search for lower electronic states, 4 runs (96 to 97 atoms): 31 to 459 s each on 16 vCPUs (AMD EPYC).", "r²SCAN+rVV10 single point on a slab, with a search for lower electronic states, 2 runs (96 to 97 atoms): 185 to 200 s each on 16 vCPUs (AMD EPYC).", "optB88-vdW single point on a slab, with a search for lower electronic states, 2 runs (96 to 97 atoms): 49 to 66 s each on 16 vCPUs (AMD EPYC).", "RPBE single point on a slab, with a search for lower electronic states, 2 runs (96 to 97 atoms): 49 to 59 s each on 16 vCPUs (AMD EPYC).", "rev-vdW-DF2 force constants of an adsorbate by finite differences in the DFT code (97 atoms): 112 s on 16 vCPUs (AMD EPYC)."]}